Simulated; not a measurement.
{"formula": "CaIrPtGa2", "space_group": "P4/nmm", "property": "Bader charges", "method": {"name": "r²SCAN, with Bader's analysis of the density", "program": "our DFT code", "known_error": "In our tests on over 100 crystals, our DFT code's and VASP's mean charges of an element differed by 0.01 e in the median, and by about 0.3 e at most, in perchlorates, where our DFT code's match a calculation with all the electrons."}, "notes": ["Sites are numbered by element in the order of the structure's list, and are given only where an element's atoms differ by 0.05 e or more.", "A Bader charge is not an oxidation state: in a salt it's usually smaller, and in an alloy it also counts how the atoms share the space.", "Our own script averages the atoms' charges, and gives any maximum of the density on a bond between two like atoms of a non-metal or metalloid to those atoms.", "Electrons between the atoms, as in an electride, count as an atom's unless the density has a maximum there.", "The values leave out spin–orbit coupling."], "values": {"mean_charges_e": {"Ca": 1.45, "Ir": -1.54, "Pt": -0.89, "Ga": 0.49}, "charges_of_unlike_sites_e": {"Ga1": 0.52, "Ga2": 0.46}, "mean_basin_volumes_Å3": {"Ca": 13.3, "Ir": 26.8, "Pt": 22.9, "Ga": 14.2}}, "structure": {"origin_choice": 2, "cell": {"a": 4.148, "c": 10.618}, "sites": [["Ca", "2c", 0.25, 0.25, 0.2555], ["Ir", "2c", 0.25, 0.25, 0.6339], ["Pt", "2a", 0.75, 0.25, 0], ["Ga", "2b", 0.75, 0.25, 0.5], ["Ga", "2c", 0.25, 0.25, 0.8643]], "relaxed_in": "r²SCAN", "starting_structure": "a calculated one from the Open Quantum Materials Database"}, "ground_state": {"method": "r²SCAN", "program": "our DFT code", "energy_above_hull_meV_per_atom": 28, "magnetic_order": "none"}, "notes_on_the_results": {"notes": ["The remaining notes are on the crystal's structure and ground state.", "The crystal lies 28 meV per atom above another structure of this formula, one from OQMD in space group P4/nmm too but with its atoms arranged differently."]}, "run_times": {"this_property": ["Our DFT code, r²SCAN single point with Bader charges (10 atoms, 486 k-points): 38 s on 4 vCPUs (Intel Xeon)."]}}